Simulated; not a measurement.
{"formula": "RePCl9", "space_group": "P-1", "property": "magnetic ground state among collinear orders", "method": {"name": "r²SCAN+rVV10", "program": "dft", "known_error": "On insulators without a U in our tests, it told rightly whether a magnet has a net moment or is an antiferromagnet in 124 of 135, missed measured ordered moments by 0.4 μB on average, and gave an order to 9 of 22 that really have none. Its competing phases and elements may have used any of our builds. Put on one zero, their energies agreed within 0.13 meV per atom in nine of ten, but about one magnetic run in fifty ended in another state."}, "notes": ["The moments are spins alone, and a site's is that within a sphere whose radius is about 0.4 of its atom's shortest bond. That holds only a third to three quarters of a 4d or 5d ion's spin.", "A label such as Cl1 counts that element's sites, in the structure's order.", "The values with spin–orbit coupling rest on a further run, with no atom moved and the spins started along c. All the others leave it out.", "Without a U, the gap in r²SCAN+rVV10 of a compound with moments on an open d shell can be several times too narrow.", "With spin–orbit coupling a gap in r²SCAN+rVV10 is usually too narrow, so it needn't be nearer the real one than the gap without.", "The magnetic orders were compared without spin–orbit coupling, which is strong on Re, and can change which is lowest."], "caution": "Some of these results are doubtful; see the notes after them.", "structure": {"cell": {"a": 6.78, "b": 8.893, "c": 9.302, "alpha": 100.25, "beta": 95.46, "gamma": 96.22}, "sites": [["Re", "2i", 0.1135, 0.1285, 0.1731], ["P", "2i", 0.4517, 0.3149, 0.7212], ["Cl", "2i", 0.0168, 0.7438, 0.6251], ["Cl", "2i", 0.084, 0.3393, 0.0579], ["Cl", "2i", 0.1287, 0.9126, 0.2844], ["Cl", "2i", 0.2199, 0.9853, 0.9489], ["Cl", "2i", 0.2381, 0.4463, 0.7303], ["Cl", "2i", 0.337, 0.5947, 0.3779], ["Cl", "2i", 0.3458, 0.1111, 0.6115], ["Cl", "2i", 0.4431, 0.2153, 0.2601], ["Cl", "2i", 0.4406, 0.6946, 0.0798]], "relaxed_in": "r²SCAN+rVV10", "starting_structure": "a measured one from the Crystallography Open Database"}, "values": {"magnetic_order": "antiferromagnetic", "kind_of_order_is_decided_in_this_method": true, "net_moment_μB_per_formula_unit": 0.0, "site_moments_μB": {"Re": [1.73, -1.73], "Cl1": [0.07, -0.07], "Cl2": [0.08, -0.08], "Cl3": [0.08, -0.08], "Cl4": [0.04, -0.04], "Cl8": [0.08, -0.08]}, "with_spin_orbit": {"sizes_of_spin_moments_μB": {"Re": 1.69}}, "without_it_on_the_same_k_points": {"sizes_of_spin_moments_μB": {"Re": 1.73}}, "list_of_orders": [{"order": "the ground state's order (spins opposed in none of the Re–Re pairs at 3.69 Å, all at 6.78 Å, all at 7.11 Å and all at 8.08 Å)", "energy_meV_per_magnetic_atom": -2.7}, {"order": "spins opposed in none of the Re–Re pairs at 3.69 Å, all at 6.78 Å, all at 7.11 Å and none at 8.08 Å", "energy_meV_per_magnetic_atom": -2.6}, {"order": "spins opposed in none of the Re–Re pairs at 3.69 Å, none at 6.78 Å, all at 7.11 Å and none at 8.08 Å", "energy_meV_per_magnetic_atom": -1.5}, {"order": "spins opposed in none of the Re–Re pairs at 3.69 Å, all at 6.78 Å, none at 7.11 Å and none at 8.08 Å", "energy_meV_per_magnetic_atom": -1.3}, {"order": "parallel spins", "energy_meV_per_magnetic_atom": 0}, {"order": "spins opposed in all of the Re–Re pairs at 3.69 Å, none at 6.78 Å, all at 7.11 Å and all at 8.08 Å", "energy_meV_per_magnetic_atom": 4.3}]}, "ground_state": {"method": "r²SCAN+rVV10", "program": "dft", "energy_above_hull_meV_per_atom": 0}, "notes_on_the_results": {"notes": ["By their coarse meshes of k-points, the list's energies can be several meV off.", "Spins are parallel out to 3.69 Å, and opposed in all of the Re–Re pairs at 6.78 Å and in all at 6.80 Å. The spins form (−1 1 1) layers 1.8 to 3.0 Å apart, two up and two down.", "This is the lowest state found from 24 collinear starts. The list's distances and energies, per Re, are from rougher runs with fewer k-points, on one structure close to the final one. With the two compared states relaxed and with the full k-points, this state lies 2.6 meV per Re below parallel spins. The list leaves out further states, from +6.6 up.", "The ground state's band edges weren't searched for again with spin–orbit coupling, so its gap with that may be too wide."]}}